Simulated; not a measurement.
{"formula": "AgMg2InTe4", "space_group": "I-42m", "property": "point defect", "of": {"defect": "In vacancy"}, "method": {"name": "HSE06 supercell at one k-point, with the atoms held where r²SCAN+rVV10 left them after a search in PBEsol, and corrected for its size", "program": "VASP 6.6.1, with our DFT code for the band gap and the permittivities, and pydefect 0.10.1 for the correction", "known_error": "This sort of defect wasn't checked systematically, but donors' levels deeper than 0.1 eV were 0.3 eV from measured ones on average, and anion vacancies' 0.5 eV; it binds localised holes less deeply than our study in r²SCAN, by up to 2 eV in the widest gaps."}, "notes": ["Charges from +3 to −3 were calculated, in a supercell of 48 atoms whose images lie 12.1 Å apart. There, at one mean-value k-point, away from Γ, VASP relaxed 41 defect structures with PBEsol, and then, with r²SCAN+rVV10, the best at each charge that the defect held. A relaxation stops, often at its first step in the second functional, once it is predicted to gain under 4 meV more in the first or 8 meV in the second, and that gain is counted. One that runs out of steps may have up to 50 meV left. The size correction (after Kumagai and Oba) uses a static permittivity of 8.8 to 9.1 by axis.", "The remaining notes are on the crystal's structure and ground state.", "r²SCAN+rVV10 puts Cu's and Ag's filled d levels too high, so such a compound's gap is typically 0.6 to 1.1 eV too narrow, and can close.", "With spin–orbit coupling a gap in r²SCAN+rVV10 is usually too narrow, so it needn't be nearer the real one than the gap without."], "caution": "Some of these results are doubtful; see the notes after them.", "structure": {"cell": {"a": 6.484, "c": 12.718}, "sites": [["Ag", "2a", 0, 0, 0], ["Mg", "4d", 0, 0.5, 0.25], ["In", "2b", 0, 0, 0.5], ["Te", "8i", 0.2496, 0.2496, 0.1259]], "relaxed_in": "r²SCAN+rVV10", "starting_structure": "a calculated one from the Alexandria database"}, "values": {"host_band_gap_eV": 2.06, "stable_charges": null, "transition_levels": [{"charges": "+2/+1", "above_valence_band_eV": null, "below_conduction_band_eV": null}, {"charges": "+1/0", "above_valence_band_eV": null, "below_conduction_band_eV": null}, {"charges": "0/-2", "above_valence_band_eV": 1.2, "below_conduction_band_eV": 0.85}, {"charges": "-2/-3", "above_valence_band_eV": 1.54, "below_conduction_band_eV": 0.51}]}, "ground_state": {"method": "r²SCAN+rVV10", "program": "our DFT code", "energy_above_hull_meV_per_atom": 9, "magnetic_order": "none"}, "notes_on_the_results": {"notes": ["VASP then ran HSE06 on eight of the defect's structures and on the perfect cell, with the atoms held. Those are the states that were stable in r²SCAN or might become so, and the hybrid hasn't tested any other charge. The valence-band top is the perfect cell's highest level, moved by r²SCAN's step from its k-point to the true top, and the gap of 2.1 eV is HSE06's by our DFT code. These values leave out spin–orbit coupling, which narrows the ground state's gap by 0.22 eV.", "The study in r²SCAN has these doubts. The closed shell at a charge of +1 came out unstable beside a stable open one, from whose structure it wasn't started. So a lower form or spin of it may have been missed, and its energy and levels aren't settled. That charge may be the lowest in mid-gap, so the energy there isn't settled. With the Fermi level at the conduction-band bottom, Mg on In's site and a distant vacancy of Mg together cost 1.6 eV less, so there this vacancy may turn into such a pair. The hybrid ran only on its structures, so a level beside a charge of +1 isn't settled here either.", "As the Fermi level rises through the gap, the defect's charge seems to go from +2 to +1, then 0, then −2, then −3. (+2/+1) isn't settled, and came out 0.38 eV above the valence-band top and 1.68 eV below the conduction-band bottom. (+1/0) isn't settled, and came out 0.47 eV above the valence-band top and 1.59 eV below the conduction-band bottom. (0/−2) lies 1.20 eV above the valence-band top and 0.85 eV below the conduction-band bottom. It takes more than one electron at once, but there the charge −1 lies 0.05 eV higher, so near that a negative U isn't shown. (−2/−3) lies 1.54 eV above the valence-band top and 0.51 eV below the conduction-band bottom.", "Counting from the valence-band top, the study from r²SCAN+rVV10's energies, in the same gap, has (+2/0) at 0.29 eV; (0/−1) at 0.92 eV; (−1/−2) unsettled at 1.09 eV; (−2/−3) at 1.73 eV. That study's energy at a charge of −2 isn't plain r²SCAN's, whose self-interaction tends to spread a carrier. The trapped hole's energy is taken from its orbital, as calculated in the same structure without that carrier. Not all of that study's levels are settled.", "At a charge of −3, its 4 nearest Te (at first 2.80 Å away) move about 0.25 Å inwards. At a charge of −2, with one unpaired electron and 64% of the atoms' spin on two Te, its 4 nearest Te (at first 2.80 Å away) move about 0.25 Å inwards. At a charge of 0, with one unpaired electron and 68% of the atoms' spin on two Te, its 4 nearest Te (at first 2.80 Å away) move by 0.2 to 0.7 Å inwards, and two Te have formed a bond of 2.87 Å. At a charge of +1, one Te atom nearby moves 3.5 Å, into the empty site, and then has 3 Te at 2.96 Å. At a charge of +2, with one unpaired electron and 86% of the atoms' spin on four Te, one Te atom nearby moves 2.9 Å, into the empty site, and then has 3 Te at 2.91 Å.", "With self-interaction taken out, the study in r²SCAN traps a hole 1.73 eV from the valence-band top, at a charge of −2. Methods can differ by half an eV or more on such a carrier, even on one structure.", "At a charge of −1 at least one starting structure didn't settle, or rearranged the whole cell, and is left out. At a charge of −1 or above, the vacancy's holes can bond the anions around it in many ways. So further starting structures brought those anions together, or moved one towards the empty site. The most promising new structures, if any, were also relaxed in r²SCAN+rVV10, and count where it finds them clearly lower. A still lower one isn't ruled out.", "At a charge of +1 and +2 it has in effect become Te on In's site beside a vacancy of Te. No barrier to that change was calculated, so a plain vacancy may persist, with other levels. Only the nearest neighbours are listed, so longer bonds may be left out."]}, "run_times": {"this_property": ["Our DFT code, r²SCAN single point, 2 runs (8 atoms): 8 s (32 k-points) and 9 s (147 k-points) on 4 vCPUs.", "Our DFT code, r²SCAN single point with band energies, 3 runs (8 atoms): from 5 s (32 k-points, bands at 3 k-points) to 9 s (32 k-points, bands at 39 k-points) on 4 vCPUs, summing to 22 s.", "Our DFT code, HSE06 single point with band energies (8 atoms, 32 k-points, bands at 1 k-point): 38 s on 16 vCPUs (AMD EPYC).", "Our DFT code, r²SCAN DFPT Γ-point phonons, permittivity and Born charges with their ground state (8 atoms, 75 k-points, 7×7×7 k-mesh for the density and further k-points of its own for the field's response): 67 s on 16 vCPUs (AMD EPYC).", "pydefect, finite-size charge corrections, 57 runs: 2 to 4 s each on 4 vCPUs, summing to 2.2 min.", "Its runs, timed or not, include those on the perfect crystal, and the semilocal search for the defect's structures."]}}